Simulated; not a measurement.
{"series": "XPS lines: the dangling bonds of one stack, in a stack of SiO₂ on the polar faces of 4H-SiC (model 3)", "what_changes": "its site. The atom with the hole differs too, as each member says", "about": "These values are gathered from the members' own records, and the series may have further members that aren't given here. A pair of members is compared in the methods that have both. The methods disagree on it if two put it in opposite orders, each by more than any stated margin, and it's otherwise too close to tell if one is within that margin. Signs are counted likewise. A percentage is null where the mean size is within the margin. Agreement between methods doesn't show that they're right.", "quantities": [{"quantity": "the change that the defect makes in an atom's C 1s binding energy, in eV, with the defect in charge 0", "methods_and_checks": ["XPS binding energies by ΔSCF in VASP 6.6.1, with plane waves to 420 eV and PAW potentials, in the screened hybrid HSE06, the meta-GGA r²SCAN and the GGA PBEsol, each self-consistent. A binding energy is the total energy with one core electron taken from one atom, less the ground state's, with the atoms held. The valence electrons relax about the hole. The hole is spherical and has no spin, and the other core electrons are frozen, so there are no multiplets, spin–orbit splittings, satellites or widths. The structures were relaxed beforehand in our DFT code's HSE06. The runs have the one k-point (¼, ¼, ¼). The electron leaves the cell, and the hole's periodic images are removed by this study's own solution of Komsa and Pasquarello's model, with the layers' calculated optical permittivities. That leaves a lone hole at its nearest interface, with the thick layer on each side going on for ever, and with any layer of under 8.5 Å between them as it is. No layer has free carriers. The defect has the lowest form that a search found near its site, from starts that were built by rule or proposed by learned potentials. It's named as it was built, and its bonds show what it became. Only a few of the added and near atoms have a hole. Most near ones were picked for a bond to an added atom or for the largest change of their potential in our DFT code, so they aren't typical. Each charge has the spin that a search for lower electronic states found in our DFT code, and keeps it with the hole. Of the charges that stayed at the defect, those given are up to three that HSE06 has lowest as the Fermi level crosses the gap of 4H-SiC, with the one at its top, and the neutral one of a bare O vacancy. None under −4 was tried, and those over +4 only for some impurities and added protons. The defect's own images are removed by that model too, with static permittivities, and its cell is lined up with the clean stack at the far atoms. Each binding energy is calculated as a difference from the same line in a gas, and put on an absolute scale by the measured C 1s at 290.91 eV in CH₄ (as given in Huang, J. Chem. Theory Comput., 20, 7990, 2024). A shift uses no measured value. The valence edge of 4H-SiC is its bulk's, at the layer's middle in the clean stack, in each functional's own bands, and a crystal's includes spin–orbit coupling. Its distance from this cell's last filled level is our DFT code's, with r²SCAN's for PBEsol. A measurement from the Fermi level is higher by that level's height over the edge. Against measurements, this study's HSE06 values (r²SCAN's at metals) were off on average by 0.32 eV (28.4%) in 55 shifts of atoms at interfaces or defects (with the right sign in 50 of the 51 of 0.3 eV or more), 0.33 eV (12.1%) in 16 shifts between layers (with the right sign in 16 of the 16 of 0.3 eV or more) and 0.42 eV (42% of a typical shift of 1 eV) in 38 lines counted from another element's or from a metal's Fermi level. Our marks are 25% with nine right signs in ten for each of the first two groups, and 0.5 eV for the third. By those, the first misses. Without GeO₂'s values, whose miss led us to change Ge's PAW file, the first group was 0.29 eV (26.6%) off, and the first misses. 49 more measured values have no calculated one. A measured peak's assignment to a bonding is itself often inferred, and some were measured on another shell, as Ga's and Ge's 3d. As a test of the frozen core, HSE06's shifts between gas molecules were set against all-electron ΔSCF in PySCF: C 1s was, on average over 6 shifts, 0.09 eV (2%) off, mostly too large. Each value is one atom's, in one small model, and atoms of one bonding differ by a few tenths of an eV in a glass. The core is frozen but for the hole."], "members": [{"member": "a dangling bond on C, backed by three Si (a C adatom on the hollow site) (built at H182), 0.4 Å into the amorphous SiO₂ from interface 1: C158, 2.6 Å from the defect's centre, with bonds to four Si", "HSE06": 0.05, "r²SCAN": 0.05, "PBEsol": 0.05}, {"member": "a dangling bond on Si, backed by three C (built at H183), 0.7 Å into the 4H-SiC from interface 1: C165, 1.9 Å from the defect's centre, with bonds to four Si", "HSE06": 0.03, "r²SCAN": 0.03, "PBEsol": 0.04}], "agreement": {"margin": 0.1, "all methods": {"on_each_member's_sign": {"agree": 0, "disagree": 0, "too_close_to_tell": 2}, "on_each_pair's_order": {"agree": 0, "disagree": 0, "too_close_to_tell": 1}}, "r²SCAN against HSE06": {"on_each_member's_sign": {"agree": 0, "disagree": 0, "too_close_to_tell": 2}, "on_each_pair's_order": {"agree": 0, "disagree": 0, "too_close_to_tell": 1}, "mean_difference": 0.0, "mean_absolute_difference_as_percent_of_the_mean_size": null, "mean_absolute_difference_in_changes_between_members_as_percent_of_their_mean_size": null}, "PBEsol against HSE06": {"on_each_member's_sign": {"agree": 0, "disagree": 0, "too_close_to_tell": 2}, "on_each_pair's_order": {"agree": 0, "disagree": 0, "too_close_to_tell": 1}, "mean_difference": 0.005, "mean_absolute_difference_as_percent_of_the_mean_size": null, "mean_absolute_difference_in_changes_between_members_as_percent_of_their_mean_size": null}}}, {"quantity": "the change that the defect makes in an atom's C 1s binding energy, in eV, with the defect in charge −1", "methods_and_checks": ["XPS binding energies by ΔSCF in VASP 6.6.1, with plane waves to 420 eV and PAW potentials, in the screened hybrid HSE06, the meta-GGA r²SCAN and the GGA PBEsol, each self-consistent. A binding energy is the total energy with one core electron taken from one atom, less the ground state's, with the atoms held. The valence electrons relax about the hole. The hole is spherical and has no spin, and the other core electrons are frozen, so there are no multiplets, spin–orbit splittings, satellites or widths. The structures were relaxed beforehand in our DFT code's HSE06. The runs have the one k-point (¼, ¼, ¼). The electron leaves the cell, and the hole's periodic images are removed by this study's own solution of Komsa and Pasquarello's model, with the layers' calculated optical permittivities. That leaves a lone hole at its nearest interface, with the thick layer on each side going on for ever, and with any layer of under 8.5 Å between them as it is. No layer has free carriers. The defect has the lowest form that a search found near its site, from starts that were built by rule or proposed by learned potentials. It's named as it was built, and its bonds show what it became. Only a few of the added and near atoms have a hole. Most near ones were picked for a bond to an added atom or for the largest change of their potential in our DFT code, so they aren't typical. Each charge has the spin that a search for lower electronic states found in our DFT code, and keeps it with the hole. Of the charges that stayed at the defect, those given are up to three that HSE06 has lowest as the Fermi level crosses the gap of 4H-SiC, with the one at its top, and the neutral one of a bare O vacancy. None under −4 was tried, and those over +4 only for some impurities and added protons. The defect's own images are removed by that model too, with static permittivities, and its cell is lined up with the clean stack at the far atoms. Each binding energy is calculated as a difference from the same line in a gas, and put on an absolute scale by the measured C 1s at 290.91 eV in CH₄ (as given in Huang, J. Chem. Theory Comput., 20, 7990, 2024). A shift uses no measured value. The valence edge of 4H-SiC is its bulk's, at the layer's middle in the clean stack, in each functional's own bands, and a crystal's includes spin–orbit coupling. Its distance from this cell's last filled level is our DFT code's, with r²SCAN's for PBEsol. A measurement from the Fermi level is higher by that level's height over the edge. Against measurements, this study's HSE06 values (r²SCAN's at metals) were off on average by 0.32 eV (28.4%) in 55 shifts of atoms at interfaces or defects (with the right sign in 50 of the 51 of 0.3 eV or more), 0.33 eV (12.1%) in 16 shifts between layers (with the right sign in 16 of the 16 of 0.3 eV or more) and 0.42 eV (42% of a typical shift of 1 eV) in 38 lines counted from another element's or from a metal's Fermi level. Our marks are 25% with nine right signs in ten for each of the first two groups, and 0.5 eV for the third. By those, the first misses. Without GeO₂'s values, whose miss led us to change Ge's PAW file, the first group was 0.29 eV (26.6%) off, and the first misses. 49 more measured values have no calculated one. A measured peak's assignment to a bonding is itself often inferred, and some were measured on another shell, as Ga's and Ge's 3d. As a test of the frozen core, HSE06's shifts between gas molecules were set against all-electron ΔSCF in PySCF: C 1s was, on average over 6 shifts, 0.09 eV (2%) off, mostly too large. Each value is one atom's, in one small model, and atoms of one bonding differ by a few tenths of an eV in a glass. The core is frozen but for the hole."], "members": [{"member": "a dangling bond on C, backed by three Si (a C adatom on the hollow site) (built at H182), 0.4 Å into the amorphous SiO₂ from interface 1: C158, 2.6 Å from the defect's centre, with bonds to four Si", "HSE06": -0.74, "r²SCAN": -0.72, "PBEsol": -0.66}, {"member": "a dangling bond on C, backed by three Si (a C adatom on the hollow site) (built at H182), 0.4 Å into the amorphous SiO₂ from interface 1: C181, 0.0 Å from the defect's centre, with bonds to three Si", "HSE06": -2.01, "r²SCAN": -1.96, "PBEsol": -1.75}, {"member": "a dangling bond on C, backed by three Si (built at H184), 0.7 Å into the 4H-SiC from interface 2: C5, 0.0 Å from the defect's centre, with bonds to three Si", "HSE06": -2.45, "r²SCAN": -2.43, "PBEsol": -2.23}, {"member": "a dangling bond on C, backed by three Si (built at H185), 0.8 Å into the 4H-SiC from interface 2: C4, 0.0 Å from the defect's centre, with bonds to three Si", "HSE06": -2.51, "r²SCAN": -2.5, "PBEsol": -2.3}, {"member": "a dangling bond on Si, backed by three C (built at H183), 0.4 Å into the 4H-SiC from interface 1: C165, 2.0 Å from the defect's centre, with bonds to four Si", "HSE06": -1.0, "r²SCAN": -0.97, "PBEsol": -0.89}], "agreement": {"margin": 0.1, "all methods": {"on_each_member's_sign": {"agree": 5, "disagree": 0}, "on_each_pair's_order": {"agree": 9, "disagree": 0, "too_close_to_tell": 1}}, "r²SCAN against HSE06": {"on_each_member's_sign": {"agree": 5, "disagree": 0}, "on_each_pair's_order": {"agree": 9, "disagree": 0, "too_close_to_tell": 1}, "mean_difference": 0.026, "mean_absolute_difference_as_percent_of_the_mean_size": 1.5, "mean_absolute_difference_in_changes_between_members_as_percent_of_their_mean_size": 1.8}, "PBEsol against HSE06": {"on_each_member's_sign": {"agree": 5, "disagree": 0}, "on_each_pair's_order": {"agree": 9, "disagree": 0, "too_close_to_tell": 1}, "mean_difference": 0.176, "mean_absolute_difference_as_percent_of_the_mean_size": 10.1, "mean_absolute_difference_in_changes_between_members_as_percent_of_their_mean_size": 9.4}}}, {"quantity": "the change that the defect makes in an atom's Si 2p binding energy, in eV, with the defect in charge −1", "methods_and_checks": ["XPS binding energies by ΔSCF in VASP 6.6.1, with plane waves to 420 eV and PAW potentials, in the screened hybrid HSE06, the meta-GGA r²SCAN and the GGA PBEsol, each self-consistent. A binding energy is the total energy with one core electron taken from one atom, less the ground state's, with the atoms held. The valence electrons relax about the hole. The hole is spherical and has no spin, and the other core electrons are frozen, so there are no multiplets, spin–orbit splittings, satellites or widths. The structures were relaxed beforehand in our DFT code's HSE06. The runs have the one k-point (¼, ¼, ¼). The electron leaves the cell, and the hole's periodic images are removed by this study's own solution of Komsa and Pasquarello's model, with the layers' calculated optical permittivities. That leaves a lone hole at its nearest interface, with the thick layer on each side going on for ever, and with any layer of under 8.5 Å between them as it is. No layer has free carriers. The defect has the lowest form that a search found near its site, from starts that were built by rule or proposed by learned potentials. It's named as it was built, and its bonds show what it became. Only a few of the added and near atoms have a hole. Most near ones were picked for a bond to an added atom or for the largest change of their potential in our DFT code, so they aren't typical. Each charge has the spin that a search for lower electronic states found in our DFT code, and keeps it with the hole. Of the charges that stayed at the defect, those given are up to three that HSE06 has lowest as the Fermi level crosses the gap of 4H-SiC, with the one at its top, and the neutral one of a bare O vacancy. None under −4 was tried, and those over +4 only for some impurities and added protons. The defect's own images are removed by that model too, with static permittivities, and its cell is lined up with the clean stack at the far atoms. Each binding energy is calculated as a difference from the same line in a gas, and put on an absolute scale by the measured Si 2p at 107.3 eV in SiH₄ (as given in Ozaki, arXiv:1607.05544, 2016). A shift uses no measured value. The valence edge of 4H-SiC is its bulk's, at the layer's middle in the clean stack, in each functional's own bands, and a crystal's includes spin–orbit coupling. Its distance from this cell's last filled level is our DFT code's, with r²SCAN's for PBEsol. A measurement from the Fermi level is higher by that level's height over the edge. Against measurements, this study's HSE06 values (r²SCAN's at metals) were off on average by 0.32 eV (28.4%) in 55 shifts of atoms at interfaces or defects (with the right sign in 50 of the 51 of 0.3 eV or more), 0.33 eV (12.1%) in 16 shifts between layers (with the right sign in 16 of the 16 of 0.3 eV or more) and 0.42 eV (42% of a typical shift of 1 eV) in 38 lines counted from another element's or from a metal's Fermi level. Our marks are 25% with nine right signs in ten for each of the first two groups, and 0.5 eV for the third. By those, the first misses. Without GeO₂'s values, whose miss led us to change Ge's PAW file, the first group was 0.29 eV (26.6%) off, and the first misses. 49 more measured values have no calculated one. A measured peak's assignment to a bonding is itself often inferred, and some were measured on another shell, as Ga's and Ge's 3d. Of the shifts in the first two groups, Si's 36 were 0.20 eV (10.8%) off. As a test of the frozen core, HSE06's shifts between gas molecules were set against all-electron ΔSCF in PySCF: Si 2p was, on average over 5 shifts, 0.26 eV (12%) too large. Each value is one atom's, in one small model, and atoms of one bonding differ by a few tenths of an eV in a glass. The core is frozen but for the hole."], "members": [{"member": "a dangling bond on C, backed by three Si (built at H184), 0.7 Å into the 4H-SiC from interface 2: Si22, 1.8 Å from the defect's centre, with bonds to four C", "HSE06": -1.01, "r²SCAN": -1.0, "PBEsol": -0.93}, {"member": "a dangling bond on C, backed by three Si (built at H185), 0.8 Å into the 4H-SiC from interface 2: Si21, 1.8 Å from the defect's centre, with bonds to four C", "HSE06": -1.03, "r²SCAN": -1.02, "PBEsol": -0.95}, {"member": "a dangling bond on Si, backed by three C (built at H183), 0.4 Å into the 4H-SiC from interface 1: Si179, 0.0 Å from the defect's centre, with bonds to three C", "HSE06": -2.12, "r²SCAN": -2.13, "PBEsol": -1.88}], "agreement": {"margin": 0.1, "all methods": {"on_each_member's_sign": {"agree": 3, "disagree": 0}, "on_each_pair's_order": {"agree": 2, "disagree": 0, "too_close_to_tell": 1}}, "r²SCAN against HSE06": {"on_each_member's_sign": {"agree": 3, "disagree": 0}, "on_each_pair's_order": {"agree": 2, "disagree": 0, "too_close_to_tell": 1}, "mean_difference": 0.00333, "mean_absolute_difference_as_percent_of_the_mean_size": 0.7, "mean_absolute_difference_in_changes_between_members_as_percent_of_their_mean_size": 1.8}, "PBEsol against HSE06": {"on_each_member's_sign": {"agree": 3, "disagree": 0}, "on_each_pair's_order": {"agree": 2, "disagree": 0, "too_close_to_tell": 1}, "mean_difference": 0.133, "mean_absolute_difference_as_percent_of_the_mean_size": 9.6, "mean_absolute_difference_in_changes_between_members_as_percent_of_their_mean_size": 14.4}}}, {"quantity": "the change that the defect makes in an atom's Si 2p binding energy, in eV, with the defect in charge 0", "methods_and_checks": ["XPS binding energies by ΔSCF in VASP 6.6.1, with plane waves to 420 eV and PAW potentials, in the screened hybrid HSE06, the meta-GGA r²SCAN and the GGA PBEsol, each self-consistent. A binding energy is the total energy with one core electron taken from one atom, less the ground state's, with the atoms held. The valence electrons relax about the hole. The hole is spherical and has no spin, and the other core electrons are frozen, so there are no multiplets, spin–orbit splittings, satellites or widths. The structures were relaxed beforehand in our DFT code's HSE06. The runs have the one k-point (¼, ¼, ¼). The electron leaves the cell, and the hole's periodic images are removed by this study's own solution of Komsa and Pasquarello's model, with the layers' calculated optical permittivities. That leaves a lone hole at its nearest interface, with the thick layer on each side going on for ever, and with any layer of under 8.5 Å between them as it is. No layer has free carriers. The defect has the lowest form that a search found near its site, from starts that were built by rule or proposed by learned potentials. It's named as it was built, and its bonds show what it became. Only a few of the added and near atoms have a hole. Most near ones were picked for a bond to an added atom or for the largest change of their potential in our DFT code, so they aren't typical. Each charge has the spin that a search for lower electronic states found in our DFT code, and keeps it with the hole. Of the charges that stayed at the defect, those given are up to three that HSE06 has lowest as the Fermi level crosses the gap of 4H-SiC, with the one at its top, and the neutral one of a bare O vacancy. None under −4 was tried, and those over +4 only for some impurities and added protons. The defect's own images are removed by that model too, with static permittivities, and its cell is lined up with the clean stack at the far atoms. Each binding energy is calculated as a difference from the same line in a gas, and put on an absolute scale by the measured Si 2p at 107.3 eV in SiH₄ (as given in Ozaki, arXiv:1607.05544, 2016). A shift uses no measured value. The valence edge of 4H-SiC is its bulk's, at the layer's middle in the clean stack, in each functional's own bands, and a crystal's includes spin–orbit coupling. Its distance from this cell's last filled level is our DFT code's, with r²SCAN's for PBEsol. A measurement from the Fermi level is higher by that level's height over the edge. Against measurements, this study's HSE06 values (r²SCAN's at metals) were off on average by 0.32 eV (28.4%) in 55 shifts of atoms at interfaces or defects (with the right sign in 50 of the 51 of 0.3 eV or more), 0.33 eV (12.1%) in 16 shifts between layers (with the right sign in 16 of the 16 of 0.3 eV or more) and 0.42 eV (42% of a typical shift of 1 eV) in 38 lines counted from another element's or from a metal's Fermi level. Our marks are 25% with nine right signs in ten for each of the first two groups, and 0.5 eV for the third. By those, the first misses. Without GeO₂'s values, whose miss led us to change Ge's PAW file, the first group was 0.29 eV (26.6%) off, and the first misses. 49 more measured values have no calculated one. A measured peak's assignment to a bonding is itself often inferred, and some were measured on another shell, as Ga's and Ge's 3d. Of the shifts in the first two groups, Si's 36 were 0.20 eV (10.8%) off. As a test of the frozen core, HSE06's shifts between gas molecules were set against all-electron ΔSCF in PySCF: Si 2p was, on average over 5 shifts, 0.26 eV (12%) too large. Each value is one atom's, in one small model, and atoms of one bonding differ by a few tenths of an eV in a glass. The core is frozen but for the hole."], "members": [{"member": "a dangling bond on C, backed by three Si (built at H184), 0.9 Å into the 4H-SiC from interface 2: Si22, 1.8 Å from the defect's centre, with bonds to four C", "HSE06": -0.06, "r²SCAN": -0.08}, {"member": "a dangling bond on C, backed by three Si (built at H185), 1.0 Å into the 4H-SiC from interface 2: Si21, 1.8 Å from the defect's centre, with bonds to four C", "HSE06": -0.04, "r²SCAN": -0.07, "PBEsol": -0.13}, {"member": "a dangling bond on Si, backed by three C (built at H183), 0.7 Å into the 4H-SiC from interface 1: Si179, 0.0 Å from the defect's centre, with bonds to three C", "HSE06": -0.13}], "agreement": {"margin": 0.1, "all methods": {"on_each_member's_sign": {"agree": 0, "disagree": 0, "too_close_to_tell": 2}, "on_each_pair's_order": {"agree": 0, "disagree": 0, "too_close_to_tell": 1}}, "r²SCAN against HSE06": {"on_each_member's_sign": {"agree": 0, "disagree": 0, "too_close_to_tell": 2}, "on_each_pair's_order": {"agree": 0, "disagree": 0, "too_close_to_tell": 1}, "mean_difference": -0.025, "mean_absolute_difference_as_percent_of_the_mean_size": null, "mean_absolute_difference_in_changes_between_members_as_percent_of_their_mean_size": null}}}]}